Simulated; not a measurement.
{"formula": "CaCuAs2", "space_group": "Pnma", "property": "Bader charges", "method": {"name": "r²SCAN, with Bader's analysis of the density", "program": "our DFT code", "known_error": "In our tests on over 100 crystals, our DFT code's and VASP's mean charges of an element differed by 0.01 e in the median, and by about 0.3 e at most, in perchlorates, where our DFT code's match a calculation with all the electrons."}, "notes": ["Sites are numbered by element in the order of the structure's list, and are given only where an element's atoms differ by 0.05 e or more.", "A Bader charge is not an oxidation state: in a salt it's usually smaller, and in an alloy it also counts how the atoms share the space.", "Our own script averages the atoms' charges, and gives any maximum of the density on a bond between two like atoms of a non-metal or metalloid to those atoms.", "Electrons between the atoms, as in an electride, count as an atom's unless the density has a maximum there."], "structure": {"cell": {"a": 20.499, "b": 3.886, "c": 4.003}, "sites": [["Ca", "4c", 0.12, 0.25, 0.2147], ["Cu", "4c", 0.2509, 0.25, 0.7178], ["As", "4c", 0.0036, 0.25, 0.6981], ["As", "4c", 0.3207, 0.25, 0.2181]], "relaxed_in": "r²SCAN", "starting_structure": "a calculated one from the Alexandria database"}, "values": {"mean_charges_e": {"Ca": 1.42, "Cu": 0.14, "As": -0.78}, "charges_of_unlike_sites_e": {"As1": -0.55, "As2": -1.01}, "mean_basin_volumes_Å3": {"Ca": 13.7, "Cu": 13.3, "As": 26.3}}, "ground_state": {"method": "r²SCAN", "program": "our DFT code", "energy_above_hull_meV_per_atom": 28, "magnetic_order": "none"}, "run_times": {"this_property": ["Our DFT code, r²SCAN single point with Bader charges (16 atoms, 280 k-points): 41 s on 16 vCPUs (Intel Xeon)."]}}